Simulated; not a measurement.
{"film": "amorphous Ga–Zn oxide (Ga:Zn = 1:5)", "defect": "a proton", "series": "Protons in whole cells of amorphous In–Ga–Zn oxides, from film to film", "method": "Plane-wave PAW DFT in our DFT code, at the one k-point (¼, ¼, ¼) and at the film's own fixed lattice. r²SCAN found the structures, with the middle of a smooth cutoff at 330 eV in the searches and then at 540 eV. HSE06, DD-PBE0 and HISS are single points at those structures, at 510 eV. DD-PBE0 has 1/ε∞ = 0.288 of exact exchange, by the film's calculated ε∞, and HISS is a double range-separated hybrid. An even number of electrons was relaxed without spin, and then tested for a lower magnetic state in r²SCAN, but not in the hybrids. \"HSE06, relaxed\" has each structure converged again in HSE06. The search alone was at the k-point (½, ½, ½). A site is named by the metals about its O in the perfect film. The proton was relaxed from three starts on every O, and from more on the lower ones, with no anneal of the film. The hydride was relaxed in holes throughout the cell, and again about the lowest. A minimum or a hop wasn't kept if its atoms that move over 0.5 Å are 20 or more, and form a chain across the cell, and so join their own images. A glass can relax for good when it's disturbed. So at low or limiting minima the defect was undone and the film relaxed, and any gain of over 0.05 eV was added back there, and at each minimum that is nearer to that film than to the first. That test can miss a gain, so a low site may still owe some of its depth to one. It can also find a gain that a form hadn't taken, which puts that form too high. H⁻ was also searched at a few single sites of the same cell, at (¼, ¼, ¼) and with its hops. The lowest of those forms count too where, after tests for a chain and for a gain, they lie clearly under the others in r²SCAN or in a hybrid's single point. At −1, H was also searched throughout the cell as a hydroxyl beside two electrons that metals trap, mostly by drawing two metals together as the O between them made way. That search was at (¼, ¼, ¼), and passed over any form whose undoing left the glass itself lower. Each such form has its own correction for images. It had no hops, so how fast it arises is unknown. The table's energies are r²SCAN single points at 540 eV on the search's structures. An O's lowest minimum may also be one that the search for hops came upon, and the low sites were searched hardest. The cell's lowest were relaxed again at 540 eV. A linear fit of ours, of the hybrids' energies to interatomic distances, then picked any further minima of charge +1 that a hybrid might put under the lowest, and up to three of those were converged too. One was passed over if it lay in another relaxed film, or if its own or a neighbour's undoing showed a gain in r²SCAN, or by that fit one of over half its depth in a hybrid. No value is the fit's. A formation energy has the Fermi level at the same method's conduction edge, with the atoms at rest, counts O from ½O₂ and H from ½H₂, and has Kumagai and Oba's correction for a charge's images, as the mean over the cell's converged structures at that charge. The level is the Fermi level at which the lowest forms that were found at the two charges tie, wherever they lie in the cell. It's counted from that edge, so one in the gap is negative. Lengths, charges and harmonic wavenumbers are r²SCAN's. In, Ga and Zn count as bonded to O within 2.65, 2.35 and 2.5 Å, and to H within 2.45, 2.2 and 2.25. A bond to O is broken or made if it passes that by 0.15 Å on both sides.", "film's_making": "The film is modelled by 7 cubic, periodic and stoichiometric cells of 150 atoms, with no surface and no hydrogen of their own. A learned potential cooled each from a melt, at 30 K/ps from 1,900 to 700 K, at no pressure. Most compositions were cooled more slowly, but those like this one then tend to crystallise. 1 more of this film's cells was dropped for beginning to crystallise. r²SCAN relaxed the cells to zero pressure, though a cube keeps a shear stress of about 1 GPa, and aged them: it put a vacancy (neutral, and +2) or a proton at each O, or a hydride beside each metal atom, relaxed, undid that and relaxed again, and kept any form that was over 0.04 eV lower with no O–O or metal–metal bond. A wider search can still find lower ones. A sputtered or ALD film isn't made so, and its structure may differ.", "known_errors": "In six cells of different compositions, r²SCAN's search for the proton went on with more starts at every O and about 70% more hops, which lowered the lowest site in one, by 0.06 eV. An anneal by a learned potential, of 32 ps at up to 900 K, then led to a deeper site in two, by 0.12 and 0.18 eV (9 and 15% of the long-range barrier), or in all six, by up to 0.5, if changes that span the cell count. None of those cells was of lowered density. Some of a site's depth in a hybrid may be a gain of the film's that r²SCAN lacks. The remaining tests were of defects at single sites in such films. Forms in five compositions were relaxed again in cells eight times as large, in r²SCAN at the lower cutoff and with no new search. Some bare vacancies then gave their electrons to the band, and fell by 0.4 to 1.5 eV (30% of r²SCAN's gap or more), so the small cell can hold forms that a film wouldn't. They were all three neutral ones whose filled level lay within 0.3 eV of the conduction edge, three of 13 from there to 0.7, and seven of nine at +1 within 0.6, but none of 13 deeper forms. With electrons kept at the defect, 39 levels moved by 0.05 eV (root mean square; 4% of that gap), and 81 formation energies by 0.06, but 20 others, in which more than five atoms move over 0.5 Å, by 0.18 (15%). At the same structures, 16 r²SCAN levels differed in VASP by 0.04 eV, and 40 formation energies by 0.07 (root mean squares; 3 and 5% of the gap). From each method's conduction edge, 29 levels lay on average 0.57 eV higher in r²SCAN than in the RPA with G₀W₀'s edge, and 0.40 higher in HSE06 (19 and 14% of G₀W₀'s gap). DD-PBE0's and HISS's differed from the RPA's by 2 and 5% of it (root mean squares), though their gaps are 17% wider. Those tests were made before the hydroxyl was searched at −1. With about twice the starts its energy stayed within 0.05 eV at 17 of 24 sites, fell at six, by up to 0.3 eV (about 25% of r²SCAN's gap), and rose at one, by 0.4. A site then also starts from the whole cell's other minima, which lowered about one in eight, by a median of 0.3 eV and up to 1.2. Others may be missed by as much. In cells eight times as large, 20 forms with two electrons trapped beside one H were relaxed again too. Five of the nine whose filled level lay over r²SCAN's conduction edge or within 0.3 eV of it gave them to the band, but none of 11 deeper ones. With their electrons kept, their levels moved by 0.05 eV (root mean square; 3% of r²SCAN's gap). With the hydroxyl, 13 r²SCAN levels differed in VASP by 0.02 eV (2% of the gap), and 11 lay on average 0.57 eV over the RPA's, HSE06's 0.36 over, DD-PBE0's 0.04 under and HISS's 0.06 over (19, 12, 1 and 2% of G₀W₀'s gap). The correction for images puts its whole charge at the H, which by a model of two point charges lowers its level by about 0.02 eV. ", "lab_check": "We found no measured thermodynamic level or formation energy of this defect in an amorphous film, so those and their trends with composition are unchecked. r²SCAN and HSE06 make H a shallow donor in crystalline ZnO, In₂O₃ and β-Ga₂O₃, as H or muonium is observed to be, while DD-PBE0 and HISS put its (+1/−1) level 0.3 eV under β-Ga₂O₃'s conduction edge. In dense amorphous InGaZnO₄ each method makes the lowest H⁺ stabler than the lowest H⁻ up to the conduction edge, in all eight cells, and in HSE06 no neutral atom was stable at any of 58 sites, as measured carriers and muons imply. A hydroxyl beside two trapped electrons, which was searched after that check, is stabler than the cell's lowest H⁺ at the edge in one of them in DD-PBE0 and HISS, and in none in r²SCAN or HSE06. With no bar set, H⁻'s filled level there (at the 50 or so sites where it stood out from the valence band) was on average 27% shallower in HSE06 than a measured state that grows with H but may be OH's, and 3 to 6% deeper in HISS and DD-PBE0. Five of hydrogen's harmonic wavenumbers in crystalline ZnO and In₂O₃ were 5.3% from measured ones in r²SCAN (root mean square, with the stretches' anharmonicity taken out), which just misses our bar of 5%. HSE06's gap of amorphous InGaZnO₄ is 21% under measured ones, and DD-PBE0's and HISS's are 8 to 9% over.", "cell": {"name": "cell 6", "atoms": "Ga12 Zn60 O78", "side_Å": 12.24, "film's_density_g/cm³": 5.27, "defects_per_cm³": "5e+20"}, "table_in_r²SCAN": {"columns": "the O and its metals; and at its lowest minimum, H's distances to that O and to the next in Å, the furthest move of an atom of the film in Å, and the energy. Energies are in eV, over the table's lowest.", "rows": ["72 Ga2Zn 0.983 1.87 0.8 0.84", "73 GaZn3 0.998 1.67 0.5 0.82", "74 Zn4 0.992 1.84 1.1 1.11", "75 Ga3 0.970 2.21 0.8 1.14", "76 Zn4 0.977 2.00 0.6 1.25", "77 Zn4 0.983 2.02 1.8 0.63", "78 Zn4 0.992 1.75 1.0 0.49", "79 Ga2Zn2 0.983 1.90 0.6 1.21", "80 GaZn2 0.993 1.89 0.3 0.93", "81 Zn4 0.983 1.70 1.1 0.04", "82 Ga2Zn2 0.967 2.07 0.8 0.64", "83 Zn4 0.998 1.61 1.1 0.40", "84 GaZn2 0.974 2.46 0.4 0.99", "85 GaZn3 0.993 1.69 0.6 0.52", "86 Zn4 0.969 2.51 1.0 1.01", "87 GaZn3 0.981 1.97 0.8 0.95", "88 Zn4 0.978 1.82 0.9 1.16", "89 Zn4 0.966 2.53 0.8 0.81", "90 GaZn3 0.981 1.79 0.7 0.87", "91 GaZn2 0.991 1.77 1.1 0.06", "92 GaZn3 0.979 1.95 0.4 1.28", "93 Zn4 0.975 1.89 0.8 0.27", "94 GaZn3 0.969 2.42 0.7 1.48", "95 Zn4 0.967 2.47 1.8 0.42", "96 GaZn3 0.995 1.72 0.9 1.28", "97 Zn4 0.993 1.92 0.6 1.37", "98 GaZn3 0.979 2.23 0.9 1.23", "99 GaZn3 0.975 2.03 0.4 0.73", "100 GaZn3 0.972 2.24 1.3 0.71", "101 Zn4 0.989 1.86 0.4 1.30", "102 GaZn3 1.012 1.68 0.8 1.20", "103 GaZn3 0.968 2.51 0.7 0.52", "104 Zn4 0.968 2.39 0.9 1.28", "105 GaZn3 1.017 1.53 1.2 0.66", "106 GaZn3 1.045 1.45 1.8 0.92", "107 GaZn3 0.985 1.90 0.5 1.43", "108 Zn4 0.980 1.95 0.9 0.85", "109 Zn5 1.007 1.68 0.6 0.18", "110 Zn4 1.034 1.48 0.8 0.62", "111 GaZn3 1.036 1.58 1.0 1.13", "112 GaZn3 1.018 1.68 1.0 0.76", "113 GaZn3 0.973 2.08 0.8 1.16", "114 GaZn2 1.003 1.71 0.7 0.42", "115 Zn4 1.023 1.50 1.2 0.15", "116 GaZn3 0.992 1.75 1.3 0.87", "117 Zn4 0.984 1.90 1.1 0.45", "118 Ga2Zn2 0.998 1.83 0.9 1.45", "119 Zn4 1.062 1.43 0.5 0.62", "120 GaZn3 1.003 1.79 0.9 1.42", "121 Zn4 0.972 2.29 2.3 0.69", "122 GaZn3 1.001 1.60 0.7 0.51", "123 GaZn2 1.036 1.50 1.2 0.01", "124 GaZn3 0.989 1.82 0.8 0.97", "125 Zn4 1.018 1.60 1.4 0.62", "126 Ga2Zn 1.001 1.65 1.4 0.65", "127 Zn4 1.014 1.55 0.5 1.49", "128 Zn4 0.971 2.23 1.8 0.29", "129 Zn4 1.002 1.62 1.3 0.41", "130 Zn4 0.972 2.20 1.1 0.87", "131 GaZn2 1.012 1.73 1.0 0.44", "132 GaZn3 1.012 1.67 1.7 0.71", "133 GaZn2 1.011 1.63 1.0 1.11", "134 GaZn2 0.973 2.30 0.2 0.84", "135 Zn5 1.003 1.64 0.9 0.95", "136 Zn4 1.006 1.66 1.2 0.00", "137 Zn4 0.975 1.97 0.4 0.59", "138 GaZn2 1.037 1.50 0.4 0.68", "139 GaZn2 0.992 1.75 0.3 0.45", "140 GaZn2 0.975 2.33 0.2 1.04", "141 GaZn2 1.001 1.74 0.6 0.94", "142 Zn4 0.993 1.78 0.6 1.38", "143 GaZn3 0.977 2.31 0.8 1.51", "144 GaZn2 0.984 2.01 0.3 1.06", "145 Zn3 0.983 1.89 1.1 0.19", "146 Zn4 1.007 1.64 1.1 0.47", "147 Zn4 0.970 2.72 1.4 0.95", "148 GaZn3 0.995 1.68 0.9 0.85", "149 GaZn3 1.002 1.76 0.3 0.62"], "mean_eV": 0.81, "standard_deviation_eV": 0.39, "mean_by_metals_eV": {"GaZn2": "0.69 at 13 sites", "Zn4": "0.73 at 30 sites", "GaZn3": "0.97 at 26 sites", "Ga2Zn2": "1.10 at 3 sites"}}, "cell's_gap_eV": {"r²SCAN": 1.38, "HSE06": 2.57, "DD-PBE0": 3.63, "HISS": 3.46, "HSE06, relaxed": 2.59}, "lowest_at_charge_+1": [{"site": "O 136 (Zn4)", "its_metals_in_the_perfect_film_(and_how_many_O_each_has)": "Zn at 1.94 Å (4 O), Zn at 1.99 Å (4 O), Zn at 2.01 Å (5 O), Zn at 2.12 Å (4 O)", "hydrogen_is": "a hydroxyl", "hydrogen": [{"nearest_O_Å": 1.038, "next_O_Å": 1.49, "between_those_O_Å": 2.52, "nearest_O's_metals": "Zn at 2.01 Å (4 O), Zn at 2.05 Å (4 O), Zn at 2.09 Å (5 O)", "Bader_charge_e": 0.63}], "H's_wavenumbers_cm⁻¹": [2342, 1313, 1197], "film's_change": {"furthest_move": "O by 1.10 Å", "move_over_0.5_Å": "5 O and 5 Zn", "bonds_broken": "9 Zn–O", "bonds_made": "8 Zn–O"}, "atoms_within_3.5_Å_xyz": "H 0.00 0.00 0.00; O 0.53 0.22 -0.86; O -0.59 -0.30 1.33; Zn 0.73 -1.77 -1.31; Zn 1.94 1.46 0.06; Zn -0.68 1.38 -1.97; Ga -0.10 1.05 2.41; Zn 0.45 -1.87 2.06; O 1.16 -2.57 0.39; O -1.22 -2.25 -1.48; O 1.73 1.42 2.12; O -3.08 0.04 -0.08; Zn -2.54 -1.02 1.60; Zn -2.56 -0.77 -1.78; O -1.74 2.74 -0.79; O -1.22 2.48 1.98; O 1.09 3.23 -0.09", "formation_energy_eV": {"r²SCAN": -1.14, "HSE06": -0.95, "DD-PBE0": -0.55, "HISS": -0.74, "HSE06, relaxed": -0.95}, "notes": ["Here or in a minimum beside it the film itself has relaxed for good, for which 0.06 eV, from the search, was added to every method's energy."]}, {"site": "O 136 (Zn4)", "its_metals_in_the_perfect_film_(and_how_many_O_each_has)": "Zn at 1.94 Å (4 O), Zn at 1.99 Å (4 O), Zn at 2.01 Å (5 O), Zn at 2.12 Å (4 O)", "hydrogen_is": "a hydroxyl", "hydrogen": [{"nearest_O_Å": 1.006, "next_O_Å": 1.66, "between_those_O_Å": 2.65, "nearest_O's_metals": "Zn at 2.03 Å (4 O), Zn at 2.09 Å (4 O), Zn at 2.11 Å (4 O)", "Bader_charge_e": 0.62}], "H's_wavenumbers_cm⁻¹": [2930, 1199, 1084], "film's_change": {"furthest_move": "O by 1.17 Å", "move_over_0.5_Å": "8 O and 6 Zn", "bonds_broken": "12 Zn–O", "bonds_made": "9 Zn–O"}, "atoms_within_3.5_Å_xyz": "H 0.00 0.00 0.00; O 0.54 0.25 -0.81; O -0.62 -0.39 1.48; Zn 0.81 -1.76 -1.31; Zn 1.96 1.53 0.08; Zn -0.61 1.43 -1.99; Ga -0.04 1.04 2.44; O 1.29 -2.52 0.39; Zn 0.68 -1.80 2.12; O -1.17 -2.23 -1.44; O -3.04 0.04 -0.07; O 1.79 1.40 2.10; Zn -2.52 -0.88 1.63; Zn -2.51 -0.78 -1.79; O -1.69 2.78 -0.79; O -1.15 2.47 1.96; Zn -1.40 -3.13 0.35; Zn -2.88 1.89 0.45; O 1.13 3.29 -0.09", "formation_energy_eV": {"r²SCAN": -1.13, "HSE06": -0.94, "DD-PBE0": -0.55, "HISS": -0.8, "HSE06, relaxed": -0.94}, "notes": ["Here or in a minimum beside it the film itself has relaxed for good, for which 0.06 eV, from the search, was added to every method's energy."]}, {"site": "O 123 (GaZn2)", "its_metals_in_the_perfect_film_(and_how_many_O_each_has)": "Ga at 1.83 Å (4 O), Zn at 1.93 Å (4 O), Zn at 2.02 Å (4 O)", "hydrogen_is": "a hydroxyl", "hydrogen": [{"nearest_O_Å": 1.032, "next_O_Å": 1.51, "between_those_O_Å": 2.53, "nearest_O's_metals": "Ga at 1.82 Å (4 O), Zn at 2.08 Å (4 O), Zn at 2.32 Å (5 O)", "Bader_charge_e": 0.63}], "H's_wavenumbers_cm⁻¹": [2436, 1280, 1101], "film's_change": {"furthest_move": "O by 1.17 Å", "move_over_0.5_Å": "4 O and 5 Zn", "bonds_broken": "7 Zn–O", "bonds_made": "7 Zn–O"}, "atoms_within_3.5_Å_xyz": "H 0.00 0.00 0.00; O -0.36 -0.20 0.95; O 0.74 0.32 -1.28; Ga 0.09 1.16 2.08; Zn 0.87 -1.60 -1.63; Zn 2.04 1.50 -0.34; Zn 0.60 -1.84 1.76; Zn -0.49 1.40 -2.31; O 1.18 -2.55 0.05; O -2.93 0.10 -0.38; O 1.90 1.50 1.77; Zn -2.52 -1.00 1.28; O -1.09 -2.15 -1.82; O -1.06 2.55 1.64; O -1.25 -2.45 1.79; Zn -2.43 -0.69 -2.11; Zn -1.55 -3.04 -0.10; Zn -2.83 1.93 0.08; O -1.61 2.82 -1.14", "formation_energy_eV": {"r²SCAN": -1.09, "HSE06": -0.91, "DD-PBE0": -0.5, "HISS": -0.69, "HSE06, relaxed": -0.92}, "notes": ["Here or in a minimum beside it the film itself has relaxed for good, for which 0.06 eV, from the search, was added to every method's energy."]}], "lowest_H⁻_at_charge_−1,_from_132_starts": [{"hydrogen_is": "H on metal", "hydrogen": [{"nearest_O_Å": 2.528, "its_metals": "Zn at 1.62 Å (3 O), Zn at 1.71 Å (3 O)", "Bader_charge_e": -0.42}], "H's_wavenumbers_cm⁻¹": [1577, 1126, 572], "film's_change": {"furthest_move": "O by 1.89 Å", "move_over_0.5_Å": "2 O and 1 Zn", "bonds_broken": "4 Zn–O", "bonds_made": "1 Ga–O and 1 Zn–O"}, "atoms_within_3.5_Å_xyz": "H 0.00 0.00 0.00; Zn -0.11 1.38 0.84; Zn 1.56 -0.69 -0.15; Zn -0.51 -0.55 -2.36; O -1.69 -1.46 -1.18; O 0.63 -0.62 2.59; O 1.26 -1.65 -1.92; O 2.72 0.95 -0.13; Ga -2.88 -0.63 -0.13; Zn -1.02 -1.48 2.34; O 0.42 2.97 -0.27; O -0.98 1.38 -2.53; O -2.86 1.20 -0.21; O 1.43 1.95 2.10; O -1.58 2.07 1.96; O 2.21 -2.26 0.80; O -2.71 -1.28 1.56", "formation_energy_eV": {"r²SCAN": 0.75, "HSE06": 0.52, "DD-PBE0": 0.02, "HISS": -0.05, "HSE06, relaxed": 0.51}, "notes": ["It came from the search at a single site, whose runs are in that one's record.", "The film doesn't go back once this form is undone, but in r²SCAN stays 0.57 eV over where it began, which could hide a gain of its own."]}, {"hydrogen_is": "H on metal", "hydrogen": [{"nearest_O_Å": 2.553, "its_metals": "Zn at 1.65 Å (3 O), Zn at 1.71 Å (3 O)", "Bader_charge_e": -0.46}], "H's_wavenumbers_cm⁻¹": [1656, 1021, 573], "film's_change": {"furthest_move": "Zn by 0.79 Å", "move_over_0.5_Å": "3 Zn and 1 O", "bonds_broken": "3 Zn–O", "bonds_made": "2 Zn–O"}, "atoms_within_3.5_Å_xyz": "H 0.00 0.00 0.00; Zn 0.36 -1.44 0.72; Zn 1.14 0.82 -0.98; Ga -1.67 1.77 0.14; O -0.25 2.28 -1.13; Zn -1.14 -0.21 -2.28; O -2.41 0.30 -0.89; O 0.79 -0.30 -2.51; O 1.03 -0.50 2.43; O -0.35 2.32 1.49; O -1.37 -1.83 1.62; O 1.57 -2.46 -0.42; Zn -2.72 -0.72 0.92; Zn 1.10 1.42 2.59; O 2.94 1.16 -0.49; O -2.85 1.13 1.69", "formation_energy_eV": {"r²SCAN": 0.87, "HSE06": 0.67, "DD-PBE0": 0.22, "HISS": 0.34, "HSE06, relaxed": 0.66}}, {"hydrogen_is": "H on metal", "hydrogen": [{"nearest_O_Å": 2.676, "its_metals": "Zn at 1.57 Å (3 O)", "Bader_charge_e": -0.4}], "H's_wavenumbers_cm⁻¹": [1714, 577, 516], "film's_change": {"furthest_move": "O by 1.29 Å", "move_over_0.5_Å": "2 O and 2 Zn", "bonds_broken": "3 Zn–O", "bonds_made": "1 Zn–O"}, "atoms_within_3.5_Å_xyz": "H 0.00 0.00 0.00; Zn -1.14 -1.00 0.39; Ga 1.81 0.53 1.83; O 0.76 2.07 1.52; Zn 2.22 -1.43 -0.62; O 2.08 -1.28 1.29; O 1.35 -0.94 -2.33; O -1.17 -2.45 -0.98; Zn 0.14 2.95 -0.10; Ga 0.74 0.77 -2.76; O -1.86 2.39 -0.38; O -2.87 -0.36 1.07; Zn -0.59 -1.60 -2.60; O -1.06 0.27 -2.93; Zn -2.48 1.52 1.28; O 1.21 2.32 -1.86; Zn 0.58 -1.93 2.53; O -1.24 -2.30 1.95; Zn -2.45 1.22 -1.84; O 0.48 -0.06 3.27; O 3.12 1.15 0.51", "formation_energy_eV": {"r²SCAN": 0.87, "HSE06": 0.7, "DD-PBE0": 0.25, "HISS": 0.36, "HSE06, relaxed": 0.7}}], "level_(+1/−1)_with_H⁻_alone_at_−1,_from_the_conduction_edge_eV": {"r²SCAN": 0.94, "HSE06": 0.74, "DD-PBE0": 0.29, "HISS": 0.37, "HSE06, relaxed": 0.73}, "methods_agree_on_its_sign": true, "lowest_hydroxyls_beside_two_trapped_electrons_at_charge_−1,_from_375_starts": [{"hydrogen_is": "a hydroxyl", "hydrogen": [{"nearest_O_Å": 0.994, "next_O_Å": 1.73, "between_those_O_Å": 2.72, "nearest_O's_metals": "Zn at 1.96 Å (4 O), Zn at 2.07 Å (4 O), Zn at 2.41 Å (5 O)", "Bader_charge_e": 0.62}], "trapped_electrons": {"of_the_highest_filled_level": "Zn with 3 O has 17% (and gains 0.48 e), Zn with 3 O has 14% (and gains 0.41 e), Zn with 3 O has 11% (and gains 0.31 e)", "closest_of_those_metals": "Zn–Zn at 2.46 Å, against 2.82 in the perfect film"}, "H's_wavenumbers_cm⁻¹": [3165, 1141, 955], "film's_change": {"furthest_move": "O by 2.34 Å", "move_over_0.5_Å": "6 O and 6 Zn", "bonds_broken": "8 Zn–O", "bonds_made": "1 Ga–O and 9 Zn–O"}, "atoms_within_3.5_Å_xyz": "H 0.00 0.00 0.00; O -0.13 0.98 0.07; O -0.08 -1.73 -0.11; Zn -1.32 1.29 1.60; Zn 1.63 2.05 -0.05; Zn -1.48 1.28 -1.91; Zn -1.91 -1.91 -0.79; Ga 0.02 -2.59 1.51; O -2.67 -0.23 -1.53; Zn 1.39 -2.51 -1.19; O 0.19 1.06 -3.03; O 1.30 -1.71 2.56", "formation_energy_eV": {"r²SCAN": 0.07, "HSE06": -0.13, "DD-PBE0": -0.51, "HISS": -0.16, "HSE06, relaxed": -0.15}, "notes": ["It was relaxed from a minimum that the search at a single site met, and then tested and converged like the others.", "The film doesn't go back once this form is undone, but in r²SCAN stays 1.84 eV over where it began, which could hide a gain of its own."]}, {"hydrogen_is": "a hydroxyl", "hydrogen": [{"nearest_O_Å": 0.985, "next_O_Å": 1.88, "between_those_O_Å": 2.84, "nearest_O's_metals": "Zn at 1.97 Å (4 O), Zn at 2.07 Å (3 O), Zn at 2.35 Å (5 O)", "Bader_charge_e": 0.61}], "trapped_electrons": {"of_the_highest_filled_level": "Zn with 3 O has 16% (and gains 0.50 e), Zn with 3 O has 13% (and gains 0.39 e), Zn with 3 O has 11% (and gains 0.28 e)", "closest_of_those_metals": "Zn–Zn at 2.45 Å, against 2.93 in the perfect film"}, "H's_wavenumbers_cm⁻¹": [3339, 1010, 795], "film's_change": {"furthest_move": "O by 2.13 Å", "move_over_0.5_Å": "3 O and 1 Zn", "bonds_broken": "1 Ga–O and 3 Zn–O", "bonds_made": "1 Ga–O and 2 Zn–O"}, "atoms_within_3.5_Å_xyz": "H 0.00 0.00 0.00; O -0.22 -0.66 -0.70; O -0.08 1.42 1.24; Zn -1.70 -1.85 -0.18; Zn -0.80 0.08 2.44; Zn 0.34 0.51 -2.66; Zn 1.05 -2.13 -1.41; Zn 1.14 2.68 0.24; O 1.07 -0.64 2.67; Zn -1.83 2.27 0.93; O -1.97 -1.44 1.85; O -2.99 0.77 0.47; O 2.46 -2.04 0.22; O -1.46 1.42 -2.48; O 2.46 1.90 -0.90; Zn -2.88 0.49 -1.51; Ga 1.65 -2.21 1.86; O 1.74 -0.89 -2.70; Zn 1.82 1.40 2.52", "formation_energy_eV": {"r²SCAN": 0.61, "HSE06": 0.46, "DD-PBE0": 0.07, "HISS": 0.37, "HSE06, relaxed": 0.44}, "notes": ["The film doesn't go back once this form is undone, but in r²SCAN stays 2.40 eV over where it began, which could hide a gain of its own."]}, {"hydrogen_is": "a hydroxyl", "hydrogen": [{"nearest_O_Å": 0.994, "next_O_Å": 1.78, "between_those_O_Å": 2.74, "nearest_O's_metals": "Zn at 1.98 Å (4 O), Zn at 2.12 Å (4 O), Zn at 2.25 Å (3 O)", "Bader_charge_e": 0.62}], "trapped_electrons": {"of_the_highest_filled_level": "Zn with 3 O has 13% (and gains 0.44 e), Zn with 3 O has 12% (and gains 0.44 e), Zn with 3 O has 10% (and gains 0.32 e)", "closest_of_those_metals": "Zn–Zn at 2.49 Å, against 2.93 in the perfect film"}, "H's_wavenumbers_cm⁻¹": [3183, 1075, 986], "film's_change": {"furthest_move": "O by 2.18 Å", "move_over_0.5_Å": "2 O and 3 Zn", "bonds_broken": "3 Zn–O", "bonds_made": "1 Ga–O and 2 Zn–O"}, "atoms_within_3.5_Å_xyz": "H 0.00 0.00 0.00; O -0.17 0.98 0.04; O -0.22 -1.74 -0.29; Zn -1.32 1.15 -1.73; Zn -1.43 1.31 1.54; Zn 1.73 2.18 0.09; Zn -2.09 -1.85 -0.88; Ga -0.20 -2.75 1.25; Zn 1.21 -2.61 -1.39; O -2.78 -0.14 -1.59; O 0.11 1.00 -3.10; O 1.09 -2.09 2.36; O -1.77 -0.01 3.00", "formation_energy_eV": {"r²SCAN": 0.71, "HSE06": 0.51, "DD-PBE0": 0.11, "HISS": 0.41, "HSE06, relaxed": 0.5}, "notes": ["The film doesn't go back once this form is undone, but in r²SCAN stays 1.40 eV over where it began, which could hide a gain of its own."]}, {"hydrogen_is": "a hydroxyl", "hydrogen": [{"nearest_O_Å": 0.986, "next_O_Å": 1.73, "between_those_O_Å": 2.71, "nearest_O's_metals": "Zn at 2.01 Å (4 O), Zn at 2.04 Å (4 O), Zn at 2.24 Å (5 O)", "Bader_charge_e": 0.59}], "trapped_electrons": {"of_the_highest_filled_level": "Zn with 2 O has 25% (and gains 0.65 e), Zn with 3 O has 17% (and gains 0.41 e)", "closest_of_those_metals": "Zn–Zn at 2.40 Å, against 3.13 in the perfect film"}, "H's_wavenumbers_cm⁻¹": [3257, 1163, 897], "film's_change": {"furthest_move": "O by 1.47 Å", "move_over_0.5_Å": "1 O and 1 Zn", "bonds_broken": "3 Zn–O", "bonds_made": "1 Zn–O"}, "atoms_within_3.5_Å_xyz": "H 0.00 0.00 0.00; O 0.81 -0.03 0.57; O -1.46 -0.02 -0.93; Zn 1.72 0.94 -1.23; Zn -0.41 -1.38 -1.82; Ga -2.28 -0.30 0.68; Zn 0.08 0.92 2.22; O 0.30 2.28 -0.86; Zn 1.57 -1.88 0.81; O -1.87 1.26 1.60; O -1.68 -2.01 1.14; O 0.77 -0.17 -2.82; O 0.64 -2.74 -0.85; Zn -1.49 2.58 -0.01", "formation_energy_eV": {"r²SCAN": 0.91, "HSE06": 0.74, "DD-PBE0": 0.33, "HISS": 0.55, "HSE06, relaxed": 0.72}, "notes": ["Here, in r²SCAN, the highest filled level lies over the conduction edge or within 0.3 eV of it, so in a larger cell the band may take its electrons."]}], "that_level_with_the_lower_of_H⁻_and_a_hydroxyl_beside_two_trapped_electrons_eV": {"r²SCAN": 0.6, "HSE06": 0.41, "DD-PBE0": 0.02, "HISS": 0.32, "HSE06, relaxed": 0.4}, "methods_agree_on_that_one's_sign": true, "notes": ["The defect was undone at 58 minima of charge +1, and gains of up to 0.06 eV were added back at 19 of all 383."], "run_times": ["rough r²SCAN relaxations of a search, in our DFT code, 165 runs (150 to 151 atoms): 62 to 2,179 s each on 4 vCPUs (AMD EPYC, Intel Xeon).", "r²SCAN single points at the search's sites, with the search for lower states, in our DFT code, 4 runs (151 atoms): 29 to 122 s each on one H100.", "r²SCAN relaxation and single point, in our DFT code, 19 runs (150 to 151 atoms): 139 to 641 s each on 8 vCPUs (AMD EPYC, AMD EPYC 9755, Intel Xeon).", "single points in HSE06, DD-PBE0, HISS, with the search for lower states, in our DFT code, 25 runs (150 to 151 atoms): 36 to 67 s each on one H100.", "HSE06 relaxation and single point, in our DFT code, 13 runs (150 to 151 atoms): 18 to 32 s each on one H100.", "single points in r²SCAN, HSE06, DD-PBE0, HISS, with the search for lower states, in our DFT code (150 atoms): 99 s on one H100.", "single points in HSE06, with the search for lower states, in our DFT code (150 atoms): 33 s on one H100.", "the whole cell's rough r²SCAN force constants, by finite differences, in our DFT code, 21 runs (151 atoms): 104 to 157 s each on one H100.", "r²SCAN saddle search and single point, in our DFT code, 12 runs (151 atoms): 168 to 601 s each on 8 vCPUs (AMD EPYC, Intel Xeon).", "HSE06 saddle search and single point, in our DFT code, 12 runs (151 atoms): 22 to 66 s each on one H100.", "the molecule H₂ in each method, in our DFT code (2 atoms): 46 s on one H200.", "r²SCAN force constants by finite differences, in our DFT code, 15 runs (151 atoms): 252 to 873 s each on 8 vCPUs (AMD EPYC, AMD EPYC 9755, Intel Xeon).", "single points in HSE06, DD-PBE0, HISS, with the search for lower states, in our DFT code, 3 runs (151 atoms): 636 to 1,158 s each on 16 vCPUs (AMD EPYC, Intel Xeon).", "HSE06 relaxation and single point, in our DFT code, 3 runs (151 atoms): 378 to 585 s each on 16 vCPUs (AMD EPYC, Intel Xeon)."]}